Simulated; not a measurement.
{"formula": "TaRh3", "space_group": "R-3m", "property": "relaxed structure and formation energy", "method": {"name": "r²SCAN", "program": "dft", "known_error": "On alloys and other crystals with few anions or none in our tests, it missed measured formation enthalpies by 0.05 eV per atom and volumes by 1.5% on average. Its competing phases and elements may have used any of our builds. Put on one zero, their energies agreed within 0.13 meV per atom in nine of ten, but about one magnetic run in fifty ended in another state."}, "notes": ["A learned potential took the relaxation's first steps, and DFT finished it. No distortion of lower symmetry was looked for, except any that an order of spins or orbitals brings, so the crystal may be unstable against one.", "The values with spin–orbit coupling rest on a further run, with no atom moved. All the others leave it out.", "The hull is built from a list of measured and predicted phases of these elements, in the same method. Most of those were relaxed by a learned potential and then loosely by DFT, which in a few left the potential's cell as it was.", "In our tests the cohesive energies of 22 transition metals missed by 0.4 eV per atom on average, and a compound carries its elements' errors in proportion.", "The states at the Fermi level are averaged over about 0.1 eV.", "A label such as Ta1 counts that element's sites, in the structure's order.", "The formation energy is relative to bcc Ta and fcc Rh."], "structure": {"cell": {"a": 5.483, "c": 19.947}, "sites": [["Ta", "3a", 0, 0, 0], ["Ta", "6c", 0, 0, 0.219], ["Rh", "9e", 0.5, 0, 0], ["Rh", "18h", 0.1638, 0.8362, 0.556]], "relaxed_in": "r²SCAN", "before_relaxation": {"source": "a calculated one from the Alexandria database", "space_group": "R-3m", "cell": {"a": 5.534, "c": 20.117}, "sites": [["Ta", "3a", 0, 0, 0], ["Ta", "6c", 0, 0, 0.2191], ["Rh", "9e", 0.5, 0, 0], ["Rh", "18h", 0.1641, 0.8359, 0.5559]]}}, "values": {"formation_energy_eV_per_atom": -0.633, "energy_above_hull_meV_per_atom": 16, "cohesive_energy_eV_per_atom": 6.7, "band_gap_eV": 0.0, "states_at_fermi_level_per_eV_per_atom": 0.5, "unenhanced_sommerfeld_coefficient_mJ_per_K2_per_mol_of_atoms": 1.17, "density_g_per_cm3": 14.09, "volume_Å3_per_atom": 14.43, "magnetic_order": "none", "formation_energy_with_spin_orbit_eV_per_atom": -0.633, "band_gap_with_spin_orbit_eV": 0.0, "states_at_fermi_level_with_spin_orbit_per_eV_per_atom": 0.5, "dimensions_of_bonding": 3, "is_polar": false, "nearest_neighbours_Å": {"Ta–Rh": 2.69, "Rh–Rh": 2.7}, "neighbours": {"Ta1": "12 Rh (6 at 2.73 and 6 at 2.74 Å) [cuboctahedron]", "Ta2": "12 Rh (3 at 2.69, 6 at 2.74 and 3 at 2.78 Å) [anticuboctahedron]", "Rh1": "8 Rh (4 at 2.71 and 4 at 2.74 Å) and 4 Ta (2 at 2.74 and 2 at 2.78 Å) [cuboctahedron]", "Rh2": "4 Ta (1 at 2.69, 1 at 2.73 and 2 at 2.74 Å) and 8 Rh at 2.70 to 2.79 Å [anticuboctahedron]"}, "shortest_distances_of_other_pairs_Å": {"Ta–Ta": 3.79}, "lowest_mixture_of_other_formulas": [{"formula": "Ta3Rh7", "space_group": "C2/m", "share_of_atoms": 0.625, "formation_energy_eV_per_atom": -0.62, "structure_is_from": "Alexandria"}, {"formula": "TaRh5", "space_group": "Cmmm", "share_of_atoms": 0.375, "formation_energy_eV_per_atom": -0.42, "structure_is_from": "Alexandria"}], "energy_above_that_mixture_meV_per_atom": -88}, "measured": ["Measured on TaRh3 (Pm-3m): volume 14.38 Å³/atom (diffraction)."], "notes_on_the_results": {"notes": ["The crystal lies 16 meV per atom above another structure of this formula, a measured one (COD 1537859) in space group Pm-3m. That structure has a formation energy of −0.649 eV per atom and 14.4 Å³ per atom, and is listed with 4 atoms in its primitive cell. On its own mesh of k-points, that structure's gap is zero in r²SCAN.", "The relaxed crystal is itself among the listed phases, one built by analogy with a form of TaCo₃.", "No lower state came from starting with parallel spins."]}, "run_times": {"relaxation_and_ground_state": ["The learned potential PET-MAD, first guess at the structure, which DFT may not use (12 atoms): 11 s on 4 vCPUs (AMD EPYC).", "r²SCAN single point, 5 runs (12 atoms): from 11 s (196 k-points, light settings) to 30 s (675 k-points) on 4 vCPUs (Intel Xeon), summing to 1.8 min.", "r²SCAN relaxation (12 atoms, 245 k-points, 5 steps): 8 s on 16 vCPUs (Intel Xeon).", "r²SCAN single point with band energies (12 atoms, 245 k-points, bands at 154 k-points): 16 s on 16 vCPUs (Intel Xeon).", "r²SCAN single point with density of states (12 atoms, 128 k-points, 1,024-point k-mesh for the density of states): 14 s on 16 vCPUs (Intel Xeon).", "r²SCAN+SOC single point with density of states (12 atoms, 128 k-points, 1,024-point k-mesh for the density of states): 44 s on 16 vCPUs (Intel Xeon).", "Together these used 30 vCPU-minutes."]}}